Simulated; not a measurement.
{"material": "amorphous Ti₀.₇Hf₀.₃O₁.₇₁N₀.₁₉ on InGaP₂", "family": "amorphous insulators on silicon, germanium and other cubic channels", "design": {"channel": "InGaP2", "host": "Ti", "guest": "Hf", "share": 0.3, "nitrogen": 0.1}, "what": "one cell of amorphous Ti₀.₇Hf₀.₃O₁.₇₁N₀.₁₉", "formula": "Hf11Ti25N6O63", "method": "Quenched from the melt with the learned potential PET-MAD, which also gave the vibrations, and relaxed with its cell in r²SCAN (our DFT code). The gap with vibrations is from one snapshot, so its difference from the gap at rest is noisy. A gap is at Γ. It passes over one filled level for every 20 anions, and up to as many empty ones that are spread over fewer than ten atoms. The number of empty levels that are passed over is 1 in r²SCAN, 0 in HSE06, and in dielectric-dependent PBE0 0 at rest and 0 in the snapshot. So those four gaps may not all end on the same level. With no empty level passed over in each, and the same filled ones, the gaps would be 3.05, 4.10, 4.53 and 4.26 eV. Our DFT code is version 0.2.0, and VASP is version 6.6.1, in our patched build r10. PET-MAD gives forces in two ways, as the gradient of its energy and by a quicker direct prediction, which needn't agree with it. This cell was quenched with the gradient, and the glasses in the method's own check against measurements with the direct forces. The optical permittivity is from r²SCAN in VASP.", "check_against_measurements": {"summary": "This method failed its check, against internal photoemission from one group on 12 channels and photoemission from seven groups on silicon. Between channels, a change in the insulator's conduction edge over the channel's valence edge was 0.68 eV off (root mean square), where 0.5 was allowed and predicting no change gives 0.70. A change of insulator was 0.69 eV off for electrons, against 0.64, and 0.87 for holes, against 0.92. Without silica, both were about twice as far off as predicting no change. Against internal photoemission, the conduction edges of insulators other than silica lay 0.5 eV too low on silicon, on average, and 0.5 eV too high on germanium. Barriers for holes were 0.7 eV too high on average, and Al₂O₃'s and HfO₂'s on silicon 0.9 to 2.3 eV too high. Nine of the alloy channels weren't compared, SiGe among them. The channel's gap, which the barrier for electrons subtracts, is unchecked, as are the density, the permittivity and the bonds.", "properties": {}}, "caveats": ["By our own rule, a cell is partly crystallised if its cations' strongest Bragg peak is over half a perfect crystal's. Glassy ones have 0.15 to 0.4 of it, and some lie between.", "The hybrid's gaps of these glasses can miss those of real films by about 2 eV either way. Silica's is 9.9 eV against a measured 8.9 (Afanas'ev and Stesmans, 2000)."], "quench_ps": 14.1, "partly_crystallised": false, "density_g_cm3": 5.092, "optical_permittivity_zz": 4.691, "gap_ev": {"r2scan": 3.171, "hse06": 4.098, "dielectric_dependent_pbe0": 4.528, "dielectric_dependent_pbe0_with_vibrations": 4.257}, "cations": {"Hf": {"anions_around": 6.091, "median_bond_angstrom": 2.109}, "Ti": {"anions_around": 5.36, "median_bond_angstrom": 1.925}}, "largest_force_left_ev_angstrom": 0.064, "structure_from_learned_potential": {"lattice_angstrom": [[11.18, 0.0, 0.0], [0.0, 11.18, 0.0], [0.0, 0.0, 11.18]], "sites_fractional": [["O", 0.5056, 0.3068, 0.2302], ["Hf", 0.3697, 0.0875, 0.977], ["Ti", 0.5897, 0.108, 0.4651], ["O", 0.6317, 0.7754, 0.0202], ["Hf", 0.9635, 0.0854, 0.259], ["O", 0.6785, 0.155, 0.9752], ["N", 0.8384, 0.9064, 0.9547], ["Hf", 0.2649, 0.0301, 0.4767], ["O", 0.1639, 0.7511, 0.7398], ["O", 0.4034, 0.6668, 0.6866], ["Ti", 0.213, 0.9752, 0.1963], ["O", 0.3108, 0.4858, 0.8922], ["O", 0.2485, 0.4281, 0.1508], ["Ti", 0.0496, 0.7572, 0.0935], ["O", 0.0402, 0.2552, 0.7142], ["O", 0.0942, 0.8522, 0.964], ["O", 0.734, 0.7485, 0.3999], ["O", 0.7, 0.6346, 0.6225], ["O", 0.3447, 0.9535, 0.8461], ["Ti", 0.4814, 0.9608, 0.2136], ["O", 0.5122, 0.0783, 0.0961], ["O", 0.5986, 0.278, 0.4567], ["Ti", 0.1444, 0.115, 0.7368], ["O", 0.2858, 0.7119, 0.9259], ["O", 0.9617, 0.4882, 0.7618], ["O", 0.953, 0.6069, 0.5698], ["O", 0.7324, 0.324, 0.2638], ["Ti", 0.4294, 0.7993, 0.5974], ["O", 0.4818, 0.5585, 0.0274], ["O", 0.3996, 0.2768, 0.0154], ["O", 0.2934, 0.8668, 0.5433], ["Ti", 0.8237, 0.0698, 0.9736], ["Ti", 0.1123, 0.1733, 0.0397], ["Ti", 0.5991, 0.4067, 0.3383], ["O", 0.7424, 0.4916, 0.4083], ["O", 0.8563, 0.9498, 0.3093], ["O", 0.0578, 0.0273, 0.1123], ["O", 0.0854, 0.9714, 0.7728], ["Ti", 0.5723, 0.6652, 0.1274], ["O", 0.6016, 0.1672, 0.6504], ["Ti", 0.3349, 0.2878, 0.1921], ["O", 0.0942, 0.3549, 0.4887], ["O", 0.1179, 0.1168, 0.5525], ["O", 0.6267, 0.3692, 0.0219], ["N", 0.6066, 0.055, 0.2997], ["O", 0.8154, 0.1144, 0.1404], ["Ti", 0.4191, 0.6435, 0.34], ["Hf", 0.2635, 0.3975, 0.4819], ["O", 0.3436, 0.9359, 0.0911], ["Ti", 0.6567, 0.6263, 0.4697], ["Ti", 0.4557, 0.0601, 0.6921], ["Hf", 0.2607, 0.6038, 0.7596], ["O", 0.1295, 0.0363, 0.3358], ["O", 0.9169, 0.2098, 0.3839], ["Ti", 0.9828, 0.2115, 0.5418], ["Ti", 0.7837, 0.9826, 0.65], ["O", 0.3455, 0.9711, 0.3133], ["Ti", 0.0169, 0.4681, 0.6046], ["O", 0.5582, 0.3668, 0.77], ["O", 0.7785, 0.3272, 0.8426], ["Ti", 0.2195, 0.8507, 0.8555], ["Ti", 0.7109, 0.9021, 0.3471], ["O", 0.1001, 0.3383, 0.9737], ["N", 0.2563, 0.1478, 0.1293], ["O", 0.8932, 0.741, 0.1239], ["Ti", 0.954, 0.8685, 0.8404], ["Hf", 0.0526, 0.4257, 0.1315], ["O", 0.5184, 0.9085, 0.6812], ["N", 0.5541, 0.5673, 0.2875], ["Hf", 0.8509, 0.6513, 0.7158], ["O", 0.9575, 0.1556, 0.9299], ["O", 0.1118, 0.6017, 0.0815], ["Ti", 0.7484, 0.4697, 0.9797], ["Hf", 0.2981, 0.59, 0.056], ["O", 0.6915, 0.9702, 0.5059], ["Hf", 0.4721, 0.4032, 0.926], ["Ti", 0.5319, 0.3478, 0.6012], ["Ti", 0.8588, 0.3772, 0.3726], ["O", 0.3806, 0.6892, 0.1841], ["O", 0.5362, 0.4806, 0.506], ["O", 0.1874, 0.4999, 0.6338], ["O", 0.9025, 0.4335, 0.0199], ["Hf", 0.959, 0.3311, 0.8592], ["O", 0.3045, 0.5455, 0.3938], ["O", 0.3765, 0.3248, 0.6016], ["Ti", 0.6575, 0.2075, 0.8151], ["O", 0.5759, 0.8276, 0.2364], ["N", 0.4431, 0.0712, 0.5095], ["O", 0.2925, 0.0904, 0.6687], ["O", 0.2966, 0.2775, 0.3511], ["Hf", 0.6447, 0.1929, 0.1547], ["O", 0.207, 0.1442, 0.8924], ["O", 0.7187, 0.5869, 0.0981], ["O", 0.1414, 0.8215, 0.2054], ["O", 0.8878, 0.0895, 0.5934], ["O", 0.5, 0.7293, 0.4654], ["O", 0.7594, 0.0739, 0.7924], ["O", 0.4908, 0.1412, 0.84], ["Ti", 0.7888, 0.7342, 0.9944], ["O", 0.8872, 0.3629, 0.5476], ["O", 0.0342, 0.249, 0.1738], ["O", 0.7454, 0.5945, 0.8716], ["O", 0.9312, 0.7096, 0.8796], ["O", 0.9636, 0.4564, 0.2853], ["N", 0.8579, 0.8428, 0.6983]]}, "structure_after_r2scan": {"lattice_angstrom": [[11.412, -0.176, -0.192], [-0.176, 10.93, 0.048], [-0.192, 0.048, 11.122]], "sites_fractional": [["O", 0.5024, 0.3058, 0.2368], ["Hf", 0.3602, 0.0963, 0.982], ["Ti", 0.5867, 0.1081, 0.4679], ["O", 0.6429, 0.7679, 0.0264], ["Hf", 0.9616, 0.0838, 0.2579], ["O", 0.6678, 0.1273, 0.9754], ["N", 0.8462, 0.9013, 0.9603], ["Hf", 0.2616, 0.0424, 0.474], ["O", 0.1738, 0.7543, 0.7368], ["O", 0.4087, 0.6753, 0.6785], ["Ti", 0.2062, 0.9708, 0.1981], ["O", 0.3143, 0.4775, 0.8796], ["O", 0.245, 0.4236, 0.1626], ["Ti", 0.0537, 0.7471, 0.0872], ["O", 0.0434, 0.2557, 0.7149], ["O", 0.1047, 0.8516, 0.9644], ["O", 0.7327, 0.7509, 0.3999], ["O", 0.7076, 0.6304, 0.625], ["O", 0.3442, 0.9684, 0.8411], ["Ti", 0.4706, 0.9601, 0.2145], ["O", 0.5009, 0.0833, 0.0999], ["O", 0.6087, 0.2807, 0.4662], ["Ti", 0.1458, 0.1179, 0.7337], ["O", 0.2944, 0.709, 0.9237], ["O", 0.9675, 0.4892, 0.7575], ["O", 0.9599, 0.6161, 0.5683], ["O", 0.7283, 0.3236, 0.2623], ["Ti", 0.4307, 0.8137, 0.5896], ["O", 0.4835, 0.5414, 0.0218], ["O", 0.3861, 0.2844, 0.0304], ["O", 0.2918, 0.8742, 0.5411], ["Ti", 0.8201, 0.066, 0.9728], ["Ti", 0.1069, 0.171, 0.0401], ["Ti", 0.6009, 0.4048, 0.3392], ["O", 0.7449, 0.4957, 0.4078], ["O", 0.845, 0.9528, 0.3082], ["O", 0.0511, 0.0217, 0.1128], ["O", 0.0881, 0.9702, 0.7713], ["Ti", 0.5721, 0.6524, 0.1221], ["O", 0.5929, 0.1714, 0.6633], ["Ti", 0.3315, 0.2845, 0.2029], ["O", 0.0988, 0.3538, 0.4899], ["O", 0.1073, 0.1085, 0.5501], ["O", 0.6238, 0.3442, 0.0065], ["N", 0.5999, 0.0584, 0.3027], ["O", 0.8141, 0.1201, 0.1378], ["Ti", 0.426, 0.647, 0.3344], ["Hf", 0.2665, 0.398, 0.4851], ["O", 0.3323, 0.9352, 0.0899], ["Ti", 0.6576, 0.6257, 0.4717], ["Ti", 0.4476, 0.0703, 0.6972], ["Hf", 0.2725, 0.6092, 0.7536], ["O", 0.1262, 0.0335, 0.3344], ["O", 0.9174, 0.2111, 0.38], ["Ti", 0.9845, 0.2132, 0.5388], ["Ti", 0.7812, 0.9856, 0.6546], ["O", 0.3402, 0.9734, 0.3138], ["Ti", 0.0241, 0.4758, 0.6009], ["O", 0.5742, 0.3829, 0.7669], ["O", 0.7825, 0.3211, 0.8445], ["Ti", 0.2257, 0.8511, 0.8578], ["Ti", 0.7025, 0.9046, 0.3471], ["O", 0.0973, 0.3415, 0.9754], ["N", 0.2489, 0.1457, 0.1339], ["O", 0.9015, 0.7145, 0.1197], ["Ti", 0.959, 0.8725, 0.8437], ["Hf", 0.0505, 0.4267, 0.134], ["O", 0.5127, 0.9189, 0.6922], ["N", 0.5576, 0.5701, 0.2879], ["Hf", 0.8598, 0.6513, 0.7129], ["O", 0.9556, 0.1512, 0.9281], ["O", 0.1218, 0.5959, 0.071], ["Ti", 0.7489, 0.4596, 0.9774], ["Hf", 0.3029, 0.573, 0.0476], ["O", 0.6847, 0.9705, 0.5102], ["Hf", 0.4663, 0.3844, 0.9137], ["Ti", 0.5363, 0.353, 0.6053], ["Ti", 0.8566, 0.3817, 0.3696], ["O", 0.387, 0.6792, 0.1723], ["O", 0.5398, 0.484, 0.4999], ["O", 0.1918, 0.5091, 0.6256], ["O", 0.9018, 0.429, 0.0201], ["Hf", 0.9607, 0.3304, 0.8575], ["O", 0.3146, 0.5439, 0.39], ["O", 0.3816, 0.3392, 0.6115], ["Ti", 0.6533, 0.2113, 0.8262], ["O", 0.5666, 0.829, 0.2358], ["N", 0.4421, 0.0729, 0.5161], ["O", 0.2888, 0.1103, 0.6611], ["O", 0.2956, 0.2611, 0.3673], ["Hf", 0.6442, 0.1901, 0.1516], ["O", 0.2002, 0.1477, 0.8959], ["O", 0.7119, 0.5652, 0.0971], ["O", 0.1379, 0.8117, 0.208], ["O", 0.88, 0.0989, 0.5984], ["O", 0.5034, 0.7381, 0.4635], ["O", 0.7536, 0.0734, 0.7954], ["O", 0.4737, 0.1796, 0.8479], ["Ti", 0.7943, 0.7279, 0.9941], ["O", 0.8947, 0.3687, 0.5412], ["O", 0.035, 0.2465, 0.1748], ["O", 0.757, 0.5923, 0.8734], ["O", 0.9422, 0.7099, 0.8783], ["O", 0.9621, 0.4604, 0.283], ["N", 0.8614, 0.8467, 0.701]]}, "run_times": ["r²SCAN and HSE06 on the channel's crystal in our DFT code (8 atoms): 85 s on 16 vCPUs (Intel Xeon).", "melt and quench of the insulator on the channel with PET-MAD, 10 runs (233 atoms): 1,089 to 1,307 s each on 16 vCPUs (AMD EPYC).", "r²SCAN relaxation of the stack in our DFT code, 10 runs (233 atoms): 223 to 897 s each on 16 vCPUs (AMD EPYC, Intel Xeon).", "melt, quench and vibrations of the glass with PET-MAD, on its energy's gradient, 6 runs (105 atoms): 2,500 to 2,729 s each on 4 vCPUs (Intel Xeon).", "r²SCAN relaxation of the glass in our DFT code, 6 runs (105 atoms): 163 to 326 s each on 16 vCPUs (AMD EPYC).", "levels of the glass in our DFT code, once with HSE06 and twice with dielectric-dependent PBE0, 6 runs (105 atoms): 352 to 493 s each on 16 vCPUs (AMD EPYC)."]}